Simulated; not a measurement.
{"formula": "AgGe5Te6", "space_group": "C2/m", "property": "optical response and colour of a metal", "method": {"name": "r²SCAN+rVV10", "program": "dft", "known_error": "In our tests on 21 metals, its reflectance near 633 nm missed the measured one by 4 percentage points in the median, but by 19 to 28 in copper, TiN and AuAl₂, and in an earlier test by 38 in VN."}, "notes": ["The spectrum is that of independent particles, without local fields or spin–orbit coupling. The free electrons' damping isn't calculated, but taken as 0.1 eV. The transitions between bands are smeared by 0.1 eV, and their lifetimes, which would smooth peaks and dips, are left out.", "A reflectance is a flat surface's at normal incidence, and the colour is that of its mirror reflection in daylight. They and ε are means over polarisations. The film is free-standing and has that mean ε, and the sunlight is AM1.5G. The sphere is far smaller than the wavelength, and a value for a range is a mean over photon energy.", "The lowest plasmon is taken as the first energy at which ε₁ rises through zero with an ε₂ under 2, or under 5 if that zero is sharp. The strongest peak of energy loss can lie far higher."], "structure": {"cell": {"a": 7.208, "b": 12.54, "c": 7.209, "beta": 109.17}, "sites": [["Ag", "2a", 0, 0, 0], ["Ge", "2d", 0, 0.5, 0.5], ["Ge", "4g", 0, 0.339, 0], ["Ge", "4h", 0, 0.1742, 0.5], ["Te", "4i", 0.2506, 0, 0.7536], ["Te", "8j", 0.2485, 0.3327, 0.7482]], "relaxed_in": "r²SCAN+rVV10", "starting_structure": "a calculated one from the Alexandria database"}, "values": {"unscreened_plasma_energy_of_free_electrons_eV": 3.7, "least_unscreened_plasma_energy_over_polarisations_eV": 3.37, "polarisation_of_plasmon_and_onset": "in the direction in which the crystal conducts best", "lowest_plasmon_eV": 5.84, "interband_onset_eV": null, "reflectance_percent": {"450 nm": 75, "550 nm": 72, "633 nm": 70, "650 nm": 70}, "permittivity_at_633_nm": {"ε1": -12, "ε2": 45}, "interband_ε2": {"0.5 eV": 40, "0.75 eV": 15, "1 eV": 48, "1.25 eV": 71, "1.5 eV": 69, "2 eV": 44, "3 eV": 15, "5 eV": 2.4}, "plasmonic_quality_−ε1/ε2_at_633_nm": 0.27, "colour_CIELAB": {"L*": 88, "a*": 0, "b*": -3, "C*": 3}, "sunlight_absorbed_by_an_opaque_piece_percent": 30, "daylight_through_a_10_nm_film_percent": 9, "width_of_hyperbolic_range_eV": 0.0, "absorption_of_a_small_sphere_in_water_um2_per_um3": {"400 to 700 nm": 7.2, "700 to 1350 nm": 1.9}, "mean_interband_ε2_from_800_to_2500_nm": 48}, "ground_state": {"method": "r²SCAN+rVV10", "program": "dft", "energy_above_hull_meV_per_atom": 35, "magnetic_order": "none"}, "notes_on_the_results": {"notes": ["The free electrons' plasma energy is 3.70 eV (4.2 at 33° from c, 3.5 along b and 3.4 at 52° from a). The plasmon is given for light polarised in the direction in which the crystal conducts best. That polarisation's ε₁ first rises through zero at 0.65 eV, but with an ε₂ of 20 that is too damped to count as a plasmon. The lowest zero that is sharp, or has little loss, is the plasmon at 5.84 eV.", "Up to 8 eV, the mean ε₂ of the transitions between bands has local peaks of 78 at 1.4 eV and 6.1 at 7.0 eV. For light polarised in the direction in which the crystal conducts best, the ε₂ of the transitions between bands is already over 1 at 0.3 eV, the lowest energy that is looked at, so no onset is given. A clear window, in which it stays under 1 just above the plasmon, is looked for only where the plasmon lies under 5 eV.", "At 633 nm, depending on the polarisation, the reflectance runs from 69 to 72%, a contrast of 2 points by the unrounded values.", "The absorption of a small sphere of it in water has no strong, clear peak between 0.5 and 5 eV, but rises to 216 μm² per μm³ by 5 eV. The sphere's plasmon needs ε₁ near −3.5 and a small ε₂.", "From 5.84 eV to 6.88 eV, ε₁ is negative for one polarisation and positive for another, and that is the widest of several such stretches. But to count as hyperbolic it has to be larger in size than ε₂ in both, and no such range is 0.05 eV wide. Within that stretch it comes nearest at 5.95 eV, where ε is −0.39 + 2.8i at 53° from c and 0.46 + 3.2i at 33° from a."]}, "run_times": {"this_property": ["r²SCAN+rVV10 single point with independent-particle optics (12 atoms, 6×6×6 k-mesh, 178 bands, k·p interpolation between the k-points): 1.9 min on 16 vCPUs (Intel Xeon)."]}}